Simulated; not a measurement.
{"formula": "CdV2O6", "space_group": "C2/m", "property": "infrared spectrum", "method": {"name": "r²SCAN, from the harmonic vibrations at Γ and the Born charges", "program": "dft", "known_error": "In our tests of r²SCAN on 200 measured infrared and Raman lines of 41 crystals, half of the frequencies were within 1.6% and nine in ten within 7%, soft ones worst, but no intensity was compared with a measurement."}, "notes": ["By symmetry, the optical modes are 8Ag + 4Bg, seen in Raman spectra alone; and 4Au + 8Bu, seen in infrared spectra alone.", "Only a few kinds of bond are examined in naming a mode's motion, so it may also stretch others.", "The lines are at their harmonic, transverse frequencies. Stability away from Γ wasn't calculated. Intensities are areas, averaged over directions and for a mole of the formula as it's written. A relative one has the largest as 100, and is null where symmetry forbids the line. Brackets give the direction of the field that is absorbed. Only the main shares of the kinetic energy are given.", "The remaining notes are on the crystal's structure and ground state.", "In our tests on thirteen oxides of pentavalent V, the gap in r²SCAN was from 13% narrower than the measured one to 30% wider, and more often wider."], "structure": {"cell": {"a": 9.895, "b": 3.593, "c": 7.074, "beta": 102.87}, "sites": [["Cd", "2a", 0, 0, 0], ["V", "4i", 0.2346, 0, 0.674], ["O", "4i", 0.0844, 0, 0.7325], ["O", "4i", 0.2477, 0, 0.3963], ["O", "4i", 0.3605, 0, 0.8777]], "relaxed_in": "r²SCAN", "starting_structure": "a calculated one from the Materials Project"}, "values": {"infrared_active_lines": 12, "strongest_line_cm-1": 510, "its_intensity_km_per_mol": 3099, "total_intensity_km_per_mol": 9442, "highest_polar_longitudinal_frequency_cm-1": 1038, "lines": [{"frequency_cm-1": 102, "symmetry": "Ag", "relative_intensity": null, "raman_active": true, "kinetic_energy": "O 66%, V 34%"}, {"frequency_cm-1": 110, "symmetry": "Au (∥ b)", "relative_intensity": 0, "raman_active": false, "kinetic_energy": "Cd 57%, V 28%"}, {"frequency_cm-1": 127, "symmetry": "Bu (⊥ b)", "relative_intensity": 3, "raman_active": false, "kinetic_energy": "O 56%, Cd 33%"}, {"frequency_cm-1": 141, "symmetry": "Bu (⊥ b)", "relative_intensity": 6, "raman_active": false, "kinetic_energy": "Cd 62%, O 24%"}, {"frequency_cm-1": 165, "symmetry": "Ag", "relative_intensity": null, "raman_active": true, "kinetic_energy": "O 95%"}, {"frequency_cm-1": 173, "symmetry": "Bg", "relative_intensity": null, "raman_active": true, "kinetic_energy": "V 68%, O 32%"}, {"frequency_cm-1": 226, "symmetry": "Bu (⊥ b)", "relative_intensity": 3, "raman_active": false, "kinetic_energy": "O 62%, Cd 28%"}, {"frequency_cm-1": 252, "symmetry": "Au (∥ b)", "relative_intensity": 17, "raman_active": false, "kinetic_energy": "O 78%, V 22%"}, {"frequency_cm-1": 255, "symmetry": "Bg", "relative_intensity": null, "raman_active": true, "kinetic_energy": "O 72%, V 28%"}, {"frequency_cm-1": 256, "symmetry": "Ag", "relative_intensity": null, "raman_active": true, "kinetic_energy": "O 62%, V 38%"}, {"frequency_cm-1": 295, "symmetry": "Bg", "relative_intensity": null, "raman_active": true, "kinetic_energy": "O 98%"}, {"frequency_cm-1": 317, "symmetry": "Ag", "relative_intensity": null, "raman_active": true, "kinetic_energy": "O 74%, V 26%"}, {"frequency_cm-1": 328, "symmetry": "Au (∥ b)", "relative_intensity": 35, "raman_active": false, "kinetic_energy": "O 89%"}, {"frequency_cm-1": 350, "symmetry": "Bu (⊥ b)", "relative_intensity": 1, "raman_active": false, "kinetic_energy": "O 93%"}, {"frequency_cm-1": 395, "symmetry": "Bu (⊥ b)", "relative_intensity": 0, "raman_active": false, "kinetic_energy": "O 81%, V 18%"}, {"frequency_cm-1": 431, "symmetry": "Ag", "relative_intensity": null, "raman_active": true, "kinetic_energy": "O 56%, V 44%"}, {"frequency_cm-1": 510, "symmetry": "Au (∥ b)", "relative_intensity": 100, "raman_active": false, "kinetic_energy": "O 88%", "motion": "stretches V–O"}, {"frequency_cm-1": 548, "symmetry": "Ag", "relative_intensity": null, "raman_active": true, "kinetic_energy": "O 100%"}, {"frequency_cm-1": 583, "symmetry": "Bu (⊥ b)", "relative_intensity": 27, "raman_active": false, "kinetic_energy": "O 69%, V 31%"}, {"frequency_cm-1": 752, "symmetry": "Bg", "relative_intensity": null, "raman_active": true, "kinetic_energy": "O 98%", "motion": "stretches V–O"}, {"frequency_cm-1": 819, "symmetry": "Bu (⊥ b)", "relative_intensity": 61, "raman_active": false, "kinetic_energy": "O 77%, V 23%", "motion": "stretches V–O"}, {"frequency_cm-1": 843, "symmetry": "Ag", "relative_intensity": null, "raman_active": true, "kinetic_energy": "O 68%, V 32%", "motion": "stretches V–O"}, {"frequency_cm-1": 946, "symmetry": "Bu (⊥ b)", "relative_intensity": 51, "raman_active": false, "kinetic_energy": "O 77%, V 23%", "motion": "stretches V–O"}, {"frequency_cm-1": 984, "symmetry": "Ag", "relative_intensity": null, "raman_active": true, "kinetic_energy": "O 80%, V 20%", "motion": "stretches V–O"}]}, "ground_state": {"method": "r²SCAN", "program": "dft", "energy_above_hull_meV_per_atom": 0, "magnetic_order": "none"}, "notes_on_the_results": {"notes": ["The Born charges, as means over directions and each element's atoms, are 2.84 for Cd, 4.51 for V and −1.98 for O. A line's dipole needn't follow from the mean Born charges, since their principal values run from 3.50 to 6.00 for V and from −4.90 to −0.43 for O."]}, "run_times": {"this_property": ["r²SCAN DFPT Γ-point phonons, permittivity and Born charges with their ground state (9 atoms, 120 k-points, further k-points of its own for the field's response): 27 s on 16 vCPUs (Intel Xeon)."]}}